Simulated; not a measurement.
{"formula": "CdSbO2Cl", "space_group": "P2_1/m", "property": "relaxed structure and formation energy", "method": {"name": "r²SCAN", "program": "dft", "known_error": "On oxides and halides in our tests, it missed measured formation enthalpies by 0.07 eV per atom and volumes by 1% on average. Its competing phases and elements may have used any of our builds. Put on one zero, their energies agreed within 0.13 meV per atom in nine of ten, but about one magnetic run in fifty ended in another state."}, "notes": ["A learned potential took the relaxation's first steps, and DFT finished it. No distortion of lower symmetry was looked for, except any that an order of spins or orbitals brings, so the crystal may be unstable against one.", "The values with spin–orbit coupling rest on a further run, with no atom moved. All the others leave it out.", "The hull is built from a list of measured and predicted phases of these elements, in the same method. Most of those were relaxed by a learned potential and then loosely by DFT, which in a few left the potential's cell as it was.", "A label such as O1 counts that element's sites, in the structure's order.", "The formation energy is relative to hcp Cd, rhombohedral Sb, O₂ molecules and Cl₂ molecules.", "Our list of phases has no other structure of this formula, so none was compared.", "The gap in r²SCAN is typically 20 to 30% too narrow, by our tests."], "structure": {"cell": {"a": 6.164, "b": 3.975, "c": 7.629, "beta": 103.84}, "sites": [["Cd", "2e", 0.1863, 0.25, 0.4311], ["Sb", "2e", 0.1722, 0.25, 0.9084], ["O", "2e", 0.9599, 0.25, 0.084], ["O", "2e", 0.9859, 0.25, 0.6564], ["Cl", "2e", 0.5547, 0.25, 0.3276]], "relaxed_in": "r²SCAN", "before_relaxation": {"source": "a calculated one, made by putting other elements into a structure from the Materials Project or the Crystallography Open Database and relaxing it with the learned potential PET-OMat", "space_group": "P2_1/m", "cell": {"a": 6.28, "b": 4.038, "c": 7.712, "beta": 103.65}, "sites": [["Cd", "2e", 0.19, 0.25, 0.4344], ["Sb", "2e", 0.1685, 0.25, 0.9069], ["O", "2e", 0.9588, 0.25, 0.0827], ["O", "2e", 0.983, 0.25, 0.6542], ["Cl", "2e", 0.5477, 0.25, 0.3233]]}}, "values": {"formation_energy_eV_per_atom": -1.425, "energy_above_hull_meV_per_atom": 0, "cohesive_energy_eV_per_atom": 3.54, "band_gap_eV": 2.88, "gap_is_direct": false, "least_direct_gap_eV": 2.98, "density_g_per_cm3": 5.52, "volume_Å3_per_atom": 18.15, "magnetic_order": "none", "formation_energy_with_spin_orbit_eV_per_atom": -1.416, "band_gap_with_spin_orbit_eV": 2.87, "least_direct_gap_with_spin_orbit_eV": 2.98, "dimensions_of_bonding": 3, "is_polar": false, "nearest_neighbours_Å": {"Sb–O": 1.99, "Cd–O": 2.28, "Cd–Cl": 2.58}, "neighbours": {"Cd": "4 O (2 at 2.28, 1 at 2.34 and 1 at 2.68 Å) and 3 Cl (1 at 2.58 and 2 at 2.91 Å)", "Sb": "4 O (1 at 1.99, 1 at 2.09 and 2 at 2.15 Å) [SbO₄, all to one side, with angles of 72, 84, 108 and 135°]", "O1": "3 Sb (1 at 2.09 and 2 at 2.15 Å) and 1 Cd at 2.68 Å", "O2": "1 Sb at 1.99 Å and 3 Cd (2 at 2.28 and 1 at 2.34 Å)", "Cl": "3 Cd (1 at 2.58 and 2 at 2.91 Å)"}, "shortest_distances_of_other_pairs_Å": {"Cd–Cd": 3.39, "Sb–Sb": 3.44, "Cd–Sb": 3.58}, "lowest_mixture_of_other_formulas": [{"formula": "Cd2Sb2O7", "space_group": "Fd-3m", "share_of_atoms": 0.55, "formation_energy_eV_per_atom": -1.547, "structure_is_from": "the Materials Project"}, {"formula": "CdCl2", "space_group": "R-3m", "share_of_atoms": 0.25, "formation_energy_eV_per_atom": -1.378, "structure_is_from": "the Materials Project"}, {"formula": "CdSb2O3Cl2", "space_group": "Pnma", "share_of_atoms": 0.133, "formation_energy_eV_per_atom": -1.403, "structure_is_by_analogy": true}, {"formula": "Sb", "share_of_atoms": 0.067}], "energy_above_that_mixture_meV_per_atom": -42}, "notes_on_the_results": {"notes": ["Through its 4 O and 3 Cl, Cd shares edges with 6 Cd and 2 Sb, and corners with 2 Sb. Through its 4 O, Sb shares edges with 2 Cd and 2 Sb, and corners with 2 Cd and 2 Sb (Sb–O–Sb 135°).", "The relaxed crystal is itself among the listed phases, one from OQMD.", "No moments survive from a start with parallel spins.", "The band gap is indirect, from a point near k = (0.14, 0, 0.25) to the zone-boundary point k = (0, 0, 0.5). At their nearest, the two edges' k-points lie 0.22 Å⁻¹ apart. The least direct gap lies at a point near k = (0.04, 0, 0.41). Here k is in the reciprocal axes of the conventional cell."]}, "run_times": {"relaxation_and_ground_state": ["The learned potential PET-MAD, first guess at the structure, which DFT may not use (10 atoms): 9 s on 4 vCPUs (Intel Xeon).", "r²SCAN single point, 2 runs (10 atoms): 3 s (36 k-points) and 12 s (48 k-points, spin-polarised) on 4 vCPUs (AMD EPYC).", "r²SCAN relaxation, 2 runs (10 atoms, 48 k-points, 6 steps): 8 to 18 s each on 4 vCPUs (AMD EPYC).", "r²SCAN relaxation (10 atoms, 200 k-points, 2 steps): 9 s on 16 vCPUs (AMD EPYC).", "r²SCAN single point with band energies (10 atoms, 48 k-points, bands at 121 k-points): 9 s on 16 vCPUs (AMD EPYC).", "r²SCAN single point with band energies, 2 runs (10 atoms, 48 k-points): 5 s (bands at 25 k-points) and 6 s (bands at 46 k-points) on 4 vCPUs (AMD EPYC).", "r²SCAN+SOC single point with band energies (10 atoms, 36 k-points, bands at 14 k-points): 8 s on 16 vCPUs (AMD EPYC).", "Together these used 11 vCPU-minutes."]}}